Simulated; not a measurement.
{"formula": "Na3TlO2", "space_group": "Pnma", "property": "elastic stiffness", "method": {"name": "r²SCAN, from the stresses under strains of about 1% with the atoms relaxed, at 0 K", "program": "dft", "known_error": "In our tests of r²SCAN on semiconductors and insulators without moments, the bulk modulus was typically 6% from the measured one (167 crystals), and the shear modulus 4%, mostly too high (57)."}, "notes": ["The constants are the independent ones, in Voigt's notation, with x along a and y in the plane of a and b.", "The first three moduli are a polycrystal's, as Hill's means of Reuss's and Voigt's bounds, and they give the sound speeds and the Debye temperature. The hydrostatic bulk modulus is a single crystal's, in the limit of zero pressure. The minimum conductivity is Cahill's estimate of what vibrations alone would carry in the same solid fully disordered, at high temperature, and isn't the crystal's.", "An elastically stable crystal can still have unstable vibrations.", "The values leave out spin–orbit coupling.", "The remaining notes are on the crystal's structure and ground state.", "The gap in r²SCAN is typically 20 to 30% too narrow, by our tests."], "values": {"bulk_modulus_GPa": 42.4, "shear_modulus_GPa": 28.0, "young_modulus_GPa": 68.8, "poisson_ratio": 0.23, "elastically_stable": true, "elastic_constants_GPa": {"C11": 81.1, "C12": 25.7, "C13": 25.8, "C22": 80.6, "C23": 24.2, "C33": 69.2, "C44": 28.5, "C55": 30.3, "C66": 29.8}, "density_g_per_cm3": 4.97, "hydrostatic_bulk_modulus_GPa": 42.3, "bulk_modulus_bounds_GPa": [42.3, 42.5], "shear_modulus_bounds_GPa": [27.9, 28.1], "universal_anisotropy_index": 0.04, "bulk_over_shear_modulus": 1.51, "young_moduli_along_x_y_z_GPa": [67.6, 68.2, 57.4], "linear_compressibilities_along_x_y_z_per_TPa": [7.05, 7.38, 9.24], "longitudinal_sound_speed_km_per_s": 4.0, "transverse_sound_speed_km_per_s": 2.37, "mean_sound_speed_km_per_s": 2.63, "debye_temperature_K": 304, "minimum_lattice_thermal_conductivity_W_per_m_K": 0.74}, "structure": {"cell": {"a": 11.419, "b": 6.68, "c": 5.347}, "sites": [["Na", "4c", 0.0769, 0.25, 0.2528], ["Na", "8d", 0.1662, -0.0019, 0.7522], ["Tl", "4c", 0.4093, 0.25, 0.7401], ["O", "4a", 0, 0, 0], ["O", "4c", 0.2427, 0.25, 0.4916]], "relaxed_in": "r²SCAN", "starting_structure": "a measured one from the Crystallography Open Database"}, "ground_state": {"method": "r²SCAN", "program": "dft", "energy_above_hull_meV_per_atom": 0, "magnetic_order": "none"}, "run_times": {"this_property": ["r²SCAN relaxation in a fixed cell for the elastic constants, 7 runs (24 atoms, 48 k-points): from 11 s (2 steps) to 18 s (4 steps) on 16 vCPUs (AMD EPYC), summing to 1.8 min."]}}